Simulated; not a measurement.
{"material": "amorphous Al₆₀Si₃₂Y₈ oxide", "family": "silicate glasses and oxynitrides", "design": {"base": "Al", "second": "Si", "second_percent": 32, "third": "Y", "third_percent": 8, "fourth": null, "fourth_percent": 0, "nitrogen": 0}, "nominal_atomic_percent": {"Al": 22.56, "O": 62.41, "Si": 12.03, "Y": 3.01}, "method": "The learned potential PET-MAD-S 1.6 cooled 6 melts of about 100 atoms (starting temperature 3600 to 4400 K) at 80 to 97 K/ps, with its pressure corrected to DFT's, to 45% of their starting temperature, and then to 300 K in a few ps. r²SCAN+rVV10 then relaxed each glass's atoms and volume at 0 K. Springs kept the hot anions from pairing. So fast a quench leaves more disorder than a real glass has, and the composition may really crystallise or unmix. VASP then calculated the cells in r²SCAN+rVV10 at one k-point, without spin. A cell counts as relaxed if no force is over 0.15 eV/Å. A learned potential proposes how the ions follow a strain or a field, and directions in which it slides are pinned. That can leave one cell's modulus a fifth too high. The moduli are Voigt's averages, an upper bound. Neighbours are counted within 1.32 times the cation's usual distance to its three nearest anions, and their means are over the cations. The mean bond length averages each kind of bond's median. The formation energy is from the elements' crystals and molecules, whose runs had their own cutoff and k-meshes, with no correction. The electrons' responses are plain r²SCAN's. The spectrum is of independent electrons on a finer mesh, with the empty bands raised by HSE06's shift. Tauc's line is fitted where α is 30,000 to 200,000 per cm, and no gap is given where it ends well below the cells' lowest transitions. The index is at 633 nm, from ε∞ in a finite field, with that spectrum's dispersion.", "check_against_measurements": {"summary": "Against measurements on dense films and bulk glasses of oxides and oxynitrides, this method's mean error, and its root-mean-square error in a change, were: density 1% low and 5% (45 cases); Young's modulus 18% low and 21% (29 cases); index 1% high and 3% (34 cases); dielectric constant κ 3% low and 37% (76 cases); Tauc gap 13% low and 23% (31 cases, and 1 with no value). Over amorphous materials of all sorts, they were 1% high and 2% for 50 bond lengths, and 1% high and 13% for 53 coordination numbers. No formation energy or thermal conductivity was compared.", "properties": {"density": {"bar": "met", "least_change_taken_as_resolved": "12%"}, "Young's modulus": {"bar": "missed, with an error in a change of 21% (23% among films), against a bar of 11% and 64% for predicting no change", "least_change_taken_as_resolved": "26%"}, "refractive index": {"bar": "missed, with an error in a change of 4.1% among films, against a bar of 3.5% and 19% for predicting no change", "least_change_taken_as_resolved": "7%"}, "dielectric constant κ": {"bar": "missed, with an error in a change of 37% (45% among films), against a bar of 15% and 90% for predicting no change", "least_change_taken_as_resolved": "45%"}, "Tauc gap": {"bar": "missed, with an error in a change of 23%, against a bar of 9% and 39% for predicting no change", "least_change_taken_as_resolved": "26%"}, "mean bond length": {"bar": "missed, with an error in a change of 2.7% among films, against a bar of 2% and 22% for predicting no change", "least_change_taken_as_resolved": "4%"}, "mean coordination number": {"bar": "missed, with an error in a change of 13% (15% among films), against a bar of 10% and 69% for predicting no change", "least_change_taken_as_resolved": "17%"}}}, "density_g_per_cm3": {"mean": 3.07, "standard_error": 0.026, "cells": 6}, "youngs_modulus_gpa": {"mean": 111.858, "standard_error": 4.568, "cells": 6}, "refractive_index": {"mean": 1.642, "standard_error": 0.002, "cells": 4}, "static_dielectric_constant": {"mean": 7.532, "standard_error": 0.174, "cells": 4}, "tauc_gap_ev": {"mean": 6.221, "standard_error": 0.1, "cells": 4}, "mean_coordination": {"mean": 4.491, "standard_error": 0.045, "cells": 6}, "mean_bond_length_angstrom": {"mean": 1.816, "standard_error": 0.005, "cells": 6}, "formation_energy_ev_per_atom": {"mean": -3.17, "standard_error": 0.007, "cells": 6}, "reuss_lower_bound_on_youngs_modulus_gpa": 100.05, "neighbours": {"Al": {"O": {"number": 4.419, "median_distance_angstrom": 1.796}}, "O": {"Al": {"number": 1.603, "median_distance_angstrom": 1.796}, "Si": {"number": 0.779, "median_distance_angstrom": 1.629}, "Y": {"number": 0.325, "median_distance_angstrom": 2.361}}, "Si": {"O": {"number": 4.056, "median_distance_angstrom": 1.629}}, "Y": {"O": {"number": 6.778, "median_distance_angstrom": 2.361}}}, "spectrum": {"note": "Near and below the gap it includes the defect states that so fast a quench leaves.", "photon_energy_ev": [5.2, 5.7, 6.2, 6.7, 7.2, 7.7, 8.2, 8.7, 9.2], "epsilon_2": [0.0, 0.017, 0.036, 0.095, 0.238, 0.458, 0.768, 1.098, 1.409]}, "notes_on_the_results": {"remarks": ["HSE06's highest filled and lowest empty levels at Γ, which may be a defect's, lie 5.43, 6.17, 5.42, 5.54 eV apart in the cells. It puts the six levels on each side of the gap 1.19 eV further apart, on average, than r²SCAN does.", "Tauc's line is fitted to the cells' mean r²SCAN spectrum of independent electrons, raised by that much, where α is 30,000 to 200,000 cm⁻¹. α first reaches 10,000 cm⁻¹ at 6.35 eV and 100,000 cm⁻¹ at 7.80 eV.", "The cells' own indices are 1.647, 1.641, 1.641, 1.640, and those cells' mean density is 3.086 g/cm³."]}, "run_times": ["melt and quench on the learned potential PET-MAD-S 1.6 (with VASP's single points, to correct its pressure), 6 runs (96 to 101 atoms): 4,773 to 7,617 s each on 4 vCPUs (AMD EPYC).", "r²SCAN+rVV10 relaxation in VASP, 6 runs (96 to 101 atoms): 273 to 449 s each on 16 vCPUs (AMD EPYC, Intel Xeon).", "r²SCAN response to a field in VASP, 4 runs (96 to 101 atoms): 503 to 1,312 s each on 16 vCPUs (AMD EPYC, Intel Xeon).", "r²SCAN+rVV10 force constants in VASP, 4 runs (96 to 101 atoms): 368 to 508 s each on 16 vCPUs (AMD EPYC, Intel Xeon).", "r²SCAN+rVV10 elastic constants in VASP, 6 runs (96 to 101 atoms): 728 to 1,159 s each on 16 vCPUs (AMD EPYC, Intel Xeon).", "HSE06 levels in VASP, 4 runs (96 to 101 atoms): 94 to 185 s each on 16 vCPUs (AMD EPYC, Intel Xeon).", "r²SCAN optical spectrum in VASP, 4 runs (96 to 101 atoms): 373 to 647 s each on 16 vCPUs (AMD EPYC, Intel Xeon)."]}